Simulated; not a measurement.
{"title": "GaCH₃(g) → GaCH₃*, on GaN(0001)-2×2 with Ga adatoms", "sort": "adsorption of a growth species", "process": "epitaxy on GaN from the vapour, or its doping, pretreatment or contamination", "equation": "GaCH₃(g) → GaCH₃*", "surface": "GaN(0001)-2×2 with Ga adatoms: the face that ends in Ga, with one adatom over a second-layer atom (the T4 site) and one rest atom in each 2×2 unit. It is clean. In the equation, * marks a group on the surface.", "molecules": ["monomethylgallium"], "series": [{"series": "adsorption of a growth species, as the reaction changes (crystal: GaN; face: (0001)-2×2 with metal adatoms; cover: none)", "what_changes": "the reaction", "here": "GaCH₃(g) → GaCH₃*"}, {"series": "adsorption of a growth species, as the crystal changes (reaction: GaCH₃(g) → GaCH₃*; face: (0001)-2×2 with metal adatoms; cover: none)", "what_changes": "the crystal", "here": "GaN"}, {"series": "adsorption of a growth species, as the face changes (reaction: GaCH₃(g) → GaCH₃*; crystal: GaN; cover: none)", "what_changes": "the face", "here": "(0001)-2×2 with metal adatoms"}], "method": {"slab": "The slab has 8 atomic layers, and was built at the bulk's r²SCAN+rVV10 lattice constants. Its lowest two layers are held, as is the underside's ending of H on three dangling bonds in four and BF₃ on the fourth. The top's reconstruction and cover were chosen, and weren't tested against others. For this record DFT relaxed all but the 45 held atoms of the slab's 120 (Ga₅₁B₃N₄₈H₉F₉), in a periodic cell of 11.01 by 11.01 Å at 120° (1.05 nm²) that is 30 Å high.", "dft": "Plane-wave PAW DFT in our DFT code, with a cutoff of 570 eV (around which the plane waves fade out), a 2×2 mesh of k-points shifted from Γ by 0.5 and 0.5 of a step, Gaussian smearing of 0.02 eV and a dipole correction. Each gas is one molecule in a box, at the same cutoff. Structures were converged on r²SCAN+rVV10's own forces, to 0.03 eV/Å unless a doubt says otherwise, by our optimiser, in which a learned potential only chooses the next point. Each energy is then a single point with a search for lower electronic states, magnetic ones included. The values in HSE06-D3(BJ), rev-vdW-DF2, RPBE and ωB97M-V are such single points on r²SCAN+rVV10's structures, and not those methods' own minima or saddles. RPBE has no dispersion term, so can put a state that dispersion binds, as it does a large adsorbed molecule, far too high.", "search": "Where a state's sites or forms were searched, that was done with the potential PET-MAD (PET-MAD-S 1.6, learned from r²SCAN without spin), with D3(BJ) added. DFT relaxed the lowest few, and its lowest is given, passing over any that were seen to have split or swapped atoms. A lower form may exist."}, "known_errors": ["This sort of step hasn't been checked against measurements. Where 17 of our saddles' energies from the gas were set against experiments, mostly for small molecules on silicon and metals, r²SCAN+rVV10 was off by 0.38 eV on average (70% of their mean size), and too low in 16. On the same structures the error was 0.30 eV (55%) in rev-vdW-DF2, 0.28 eV (51%) in RPBE.", "On our structures, mostly of non-metals, VASP's single points repeated 133 of r²SCAN+rVV10's barriers to 0.008 eV on average (1% of their mean size), and 159 reaction energies to 0.012 eV (1%). A finer k-mesh moved such values by under 0.01 eV on average (under 1%), and by 0.17 eV at most.", "Energies are electronic ones, extrapolated to no smearing, with no zero-point, thermal or entropy terms and no spin–orbit coupling. They hold for this slab and coverage, and the slab's size wasn't varied for this case."], "values": [{"quantity": "adsorption energy", "definition": "The energy with the molecule in the lowest place that was found, less that of the surface and the molecule apart, so it's negative where it binds. No path from the gas was calculated.", "eV": {"r²SCAN+rVV10": -2.83, "HSE06-D3(BJ)": -2.85, "rev-vdW-DF2": -2.39, "RPBE": -1.88}, "agreement": "The slab's 3 methods with dispersion agree on the sign, and span 0.46 eV, or 16% of r²SCAN+rVV10's value. RPBE, without dispersion, has the same sign as r²SCAN+rVV10."}], "states": {"about": "All of these are r²SCAN+rVV10's, unless a key names another method. An atom's number is its place in the cell, and a bonded neighbour is any atom within about 1.3 times the sum of the covalent radii, which at a saddle can be a mere contact. A slab's gap and edges are those of the whole thin slab at its k-points, surface states and underside included, so they aren't the material's own. Those points omit Γ, so they can overstate even the slab's gap, and serve only to compare states. Where a molecule has no bound empty level, its LUMO is a state of its box. The dipole is the whole cell's, and is positive where its positive end is on top.", "each": [{"state": "the surface", "formula": "Ga₅₁B₃N₄₈H₉F₉", "forms_relaxed_by_dft": 1, "gap_eV": {"r²SCAN+rVV10": 1.21, "HSE06-D3(BJ)": 1.7}, "band_edges_from_the_vacuum_eV": {"r²SCAN+rVV10": {"highest_filled": -4.92, "lowest_empty": -3.71}, "HSE06-D3(BJ)": {"highest_filled": -5.02, "lowest_empty": -3.32}}, "dipole_e_Å": 1.11}, {"state": "GaCH₃ in the gas", "formula": "GaCH₃", "bonded_neighbours_Å": {"Ga1": "C2 2.02", "C2": "H5 1.10, H3 1.10, H4 1.10, Ga1 2.02"}, "bader_charges_e": {"Ga1": 0.51, "C2": -0.47}, "homo_lumo_gap_eV": {"r²SCAN+rVV10": 3.1, "HSE06-D3(BJ)": 3.63}}, {"state": "GaCH₃ on the surface", "formula": "Ga₅₂B₃CH₁₂N₄₈F₉", "forms_relaxed_by_dft": 6, "bonded_neighbours_Å": {"Ga121": "C122 1.97, Ga8 2.43, Ga119 2.54, Ga4 3.01, Ga6 3.03", "C122": "H123 1.09, H125 1.09, H124 1.09, Ga121 1.97"}, "bader_charges_e": {"Ga121": 0.46, "C122": -0.39}, "gap_eV": {"r²SCAN+rVV10": 1.18, "HSE06-D3(BJ)": 1.64}, "band_edges_from_the_vacuum_eV": {"r²SCAN+rVV10": {"highest_filled": -4.68, "lowest_empty": -3.51}, "HSE06-D3(BJ)": {"highest_filled": -4.8, "lowest_empty": -3.16}}, "dipole_e_Å": 1.26, "positions_Å": "Ga4 6.43 1.64 16.46; Ga6 3.70 3.21 16.46; Ga8 6.40 4.74 16.51; Ga119 4.53 1.49 18.21; Ga121 5.79 3.65 18.61; C122 5.82 3.73 20.58; H123 6.16 2.79 21.01; H124 6.50 4.52 20.88; H125 4.82 3.95 20.96"}]}, "run_times": ["relaxations with the learned potential PET-MAD and D3(BJ) (125 atoms): 86 s on 8 vCPUs (Intel Xeon).", "r²SCAN+rVV10 relaxation in our DFT code, with the learned potential PET-MAD choosing the steps, 7 runs (120 to 125 atoms): 141 to 519 s each on 16 vCPUs (AMD EPYC).", "r²SCAN+rVV10 single point in our DFT code, with a search for lower electronic states, 7 runs (120 to 125 atoms): 218 to 394 s each on 16 vCPUs (AMD EPYC).", "rev-vdW-DF2 single point in our DFT code, with a search for lower electronic states, 2 runs (120 to 125 atoms): 190 to 236 s each on 16 vCPUs (AMD EPYC).", "RPBE single point in our DFT code, with a search for lower electronic states, 2 runs (120 to 125 atoms): 200 to 247 s each on 16 vCPUs (AMD EPYC).", "HSE06-D3(BJ) single point in our DFT code, with a search for lower electronic states, 2 runs (120 to 125 atoms): 28 to 29 s each on one H200.", "ωB97M-V single point in our DFT code, with a search for lower electronic states (120 atoms): 76 s on one H200.", "r²SCAN+rVV10 relaxation of a molecule in our DFT code, with the learned potential PET-MAD choosing the steps (5 atoms): 35 s on 8 vCPUs (AMD EPYC).", "r²SCAN+rVV10 single point of a molecule in our DFT code, with a search for lower electronic states (5 atoms): 47 s on 8 vCPUs (AMD EPYC).", "rev-vdW-DF2 single point of a molecule in our DFT code, with a search for lower electronic states (5 atoms): 20 s on 8 vCPUs (AMD EPYC).", "RPBE single point of a molecule in our DFT code, with a search for lower electronic states (5 atoms): 14 s on 8 vCPUs (AMD EPYC).", "HSE06-D3(BJ) single point of a molecule in our DFT code, with a search for lower electronic states (5 atoms): 26 s on 8 vCPUs (AMD EPYC).", "ωB97M-V single point of a molecule in our DFT code, with a search for lower electronic states (5 atoms): 63 s on 8 vCPUs (AMD EPYC)."]}